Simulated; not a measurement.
{"fragment": "SiH2I", "formula": "SiH2I", "covered_by": "Nb*, 26 in the cell, or 16.9 a nm²", "face": "NbSi₂(10-12)", "about": "Part of a network of reactions for the thermal atomic layer deposition of NbSi2 on itself. The slab was cut from the crystal at rev-vdW-DF2's lattice (a = 4.810, c = 6.607 Å), and is 7.6 Å thick, with its lowest 52% of atoms held and Si outermost. In rev-vdW-DF2 it had the lowest surface energy, by only 1 to 3%, of 24 endings of 6 low-index faces that aren't polar, each in its smallest cell, at chemical potentials midway between those of the film's equilibria with its two neighbouring solids. In rev-vdW-DF2's tests of this slab with Cl, CO and an adatom, a finer k-mesh than the energies' moved an energy of adsorption by up to 0.006 eV (0.5%), a wider cell (where the site was the same) by 0.01 eV (1.0%), and more held layers by 0.03 eV (2.5%), where the percentages are of those energies' mean size.", "method": "Plane-wave PAW DFT in our DFT code. rev-vdW-DF2 made the structures and vibrations, from starts that learned potentials proposed, and r²SCAN+rVV10, optB88-vdW and RPBE are single points on those structures. optB88-vdW is close kin to rev-vdW-DF2, so their agreement shows little. RPBE has no dispersion, so it binds large fragments too weakly, to the slab and to each other. A star marks what is adsorbed. Energies are electronic, with no zero-point energy unless they say so. PET-MAD ran with D3 dispersion. The slab is Nb27Si60, with its lowest 45 atoms held, in a cell of 1.53 nm² by 27.5 Å, with a dipole correction. Its k-mesh is 2×2 shifted for structures and 3×3 shifted for energies, which are extrapolated from a Gaussian smearing of 0.2 eV. Each energy had a search for lower electronic states. rev-vdW-DF2's also tested for a magnet, and the other methods have spin only where it found one. In a bond or a structure the slab's atoms are marked (s) and the layer's (l), and z is from the slab's highest atom under the layer alone. Atoms count as bonded within 1.22 times the sum of their covalent radii plus 0.1 Å, and hollows of different stacking aren't told apart. Wavenumbers are with the slab held still, so by the reduced mass the stretch of a bond to one of its atoms is too low, by up to about half where that atom is much the lighter. The layer is held still too, so the stretch of a heavy atom's bond to one of its light atoms can be several times too low. The layer serves as the surface. Its atoms stay near their places in the lowest arrangement found in which all touch the slab, and none of the slab's moves by over about 1.8 Å. Each energy is taken against that layer alone. Whatever the equation names is added to the whole layer. Whether such a layer would form, or last at a process's temperature, isn't tested here.", "the_layer_alone_in_rev-vdW-DF2": {"copies_by_their_bonds": {"Nb to 1 Si": 9, "Nb to 1 Nb and 2 Si": 4, "Nb to 2 Nb and 5 Si": 3, "Nb to 1 Nb and 3 Si": 3, "Nb to 3 Nb and 4 Si": 3, "Nb to 2 Nb and 3 Si": 2, "Nb to 1 Nb and 1 Si": 1, "Nb to 2 Nb and 4 Si": 1}, "contacts_of_bonding_length_between_copies": {"Nb–Nb": 82}, "it_rebuilds_the_face": "It moves atoms of the slab by up to about 1.8 Å."}, "known_errors": ["Against 9 binding energies of H, O and small molecules on Ru, Rh and Ir, derived from measurements, the mean absolute error was 0.33 eV (29% of the mean size) in rev-vdW-DF2, 0.49 (43%) in r²SCAN+rVV10, 0.33 (29%) in optB88-vdW and 0.29 (25%) in RPBE. In rev-vdW-DF2, all of them were too strong. RPBE's error is mostly that of NH₃ and two alkanes, which it binds too weakly or not at all. In rev-vdW-DF2, 7 differences between them of over 0.2 eV (0.61 on average) were 25% off, and 100% had the right sign. So rev-vdW-DF2 missed our pass mark (0.2 eV and 25%, with differences under 50% off and 85% right in sign). Trends between faces are barely tested. No measured case had a halogen, a precursor or a large ligand, or was on Mo or a compound.", "That check is of clean faces. Among spectators only two values were checked, water's binding among O on Ru and CO's barrier to burning among O on Rh (with 0.44 of a layer, against the measured 0.5), and the mean absolute error was 0.18 eV (20% of the mean size) in rev-vdW-DF2, 0.33 (37%) in r²SCAN+rVV10, 0.18 (21%) in optB88-vdW and 0.27 (30%) in RPBE. These are too few for a pass.", "A lower arrangement may exist. A fragment that is no step's reactant has seldom had such a start.", "Of 161 random states and tops on covered faces, a search twice as long from another seed found one lower by over 0.1 eV for 29 (18%), by 1.12 eV at most, and only a higher one for 25. It found one for 1 of the 2 that had none.", "In 14 random cases with no spin in the narrower cells, VASP's r²SCAN+rVV10 gave the saddles' heights over their two ends within 0.008 eV of this program's on average (1.0% of their mean size), and 0.04 eV at worst."], "search": "The learned potential PET-MAD relaxed 40 starts. Another learned potential relaxed the lowest again, with more starts. DFT relaxed 4 of the proposed structures.", "reaction": "SiH4(g) + HI(g) → SiH2I* + 1.5 H2(g)", "its_energy_eV": {"covered": {"rev-vdW-DF2": -3.03, "r²SCAN+rVV10": -3.31, "optB88-vdW": -2.96, "RPBE": -2.51, "range": "0.80 eV, 27% of their mean size (0.35 eV without RPBE)", "signs": "agree"}, "clean": {"rev-vdW-DF2": -2.04, "r²SCAN+rVV10": -2.06, "optB88-vdW": -1.86, "RPBE": -1.18}}, "rise_from_the_clean_face_eV": {"rev-vdW-DF2": -0.99, "r²SCAN+rVV10": -1.25, "optB88-vdW": -1.09, "RPBE": -1.33, "range": "0.34 eV, 29% of their mean size (0.26 eV without RPBE)", "signs": "agree"}, "in_rev-vdW-DF2": {"bonded": "Si to 4 Nb; H to 1 Nb (×2)", "bonded_on_the_clean_face": "Si to 2 Nb and 2 Si; H to 1 Nb; I to 1 Nb and 1 Si", "bonds_to_the_slab_Å": {"Si1–Nb(l)": [2.58, 2.66, 2.67, 3.11], "H2–Nb(l)": [1.98], "H3–Nb(l)": [1.94]}, "own_bonds_Å": {"Si1–H2": 1.67, "Si1–H3": 1.63, "Si1–I4": 2.51}, "bader_charge_e": -0.91, "bader_charges_e": {"Si1": 0.82, "H2": -0.6, "H3": -0.62, "I4": -0.5}, "work_function_eV": {"the_layer_alone": 4.07, "with_it": 4.57}, "wavenumbers_cm-1": "25 27 91 194 221 389 412 591 1128 1286 1326 1406", "structure_Å": "Si1 0.00 0.00 3.87; H2 -1.31 -1.01 4.09; H3 -0.93 1.29 3.52; I4 0.23 0.62 6.29; Nb(l) 2.03 1.64 2.18; Nb(l) 1.53 -1.11 2.11; Nb(l) -0.45 1.39 1.64; Nb(l) -1.11 -1.83 2.30"}, "doubts": ["Some of these results are doubtful; see the notes after them."], "notes_on_the_results": {"doubts": ["In rev-vdW-DF2 2 of 4 starts of SiH2I* didn't stay as they were. The lowest of those became 2 H* + I* + Si*, 4.16 eV below the given state, which may be short-lived.", "SiH2I* on the clean face is 0.26 eV higher in rev-vdW-DF2 in the lowest pose found with no bond past the usual limit.", "The layer itself may not last. In rev-vdW-DF2 a structure of it in which one of the slab's atoms left its site lay 1.15 eV lower, and was set aside."]}, "run_times": ["a search for a fragment's layers with the learned potential PET-MAD (117 atoms): 2,998 s on 16 vCPUs (AMD EPYC).", "anneals by molecular dynamics, and relaxations with a learned potential, and not DFT (113 atoms): 100 s on one shared H100.", "relaxations with a learned potential, and not DFT, 2 runs (113 to 117 atoms): 2 to 24 s each on one shared H100.", "rev-vdW-DF2 relaxation of a slab in our DFT code, 8 runs (113 to 117 atoms): 222 to 511 s each on 16 vCPUs (AMD EPYC, Intel Xeon).", "rev-vdW-DF2 single point on a slab in our DFT code, with a search for lower electronic states, 4 runs (113 to 117 atoms): 140 to 1,297 s each on 16 vCPUs (AMD EPYC, Intel Xeon).", "a search for a fragment's poses with the learned potential PET-MAD (117 atoms): 572 s on 16 vCPUs (Intel Xeon).", "r²SCAN+rVV10 single point on a slab in our DFT code, with a search for lower electronic states, 2 runs (113 to 117 atoms): 300 to 401 s each on 16 vCPUs (AMD EPYC, Intel Xeon).", "optB88-vdW single point on a slab in our DFT code, with a search for lower electronic states, 2 runs (113 to 117 atoms): 145 to 182 s each on 16 vCPUs (Intel Xeon).", "RPBE single point on a slab in our DFT code, with a search for lower electronic states, 2 runs (113 to 117 atoms): 68 to 103 s each on 16 vCPUs (AMD EPYC, Intel Xeon).", "rev-vdW-DF2 force constants of an adsorbate by finite differences in our DFT code (117 atoms): 440 s on 16 vCPUs (AMD EPYC)."]}